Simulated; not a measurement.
{"material": "amorphous SiO₂/largely crystalline HfO₂ with an oxide layer of 75% Al and 25% Ho", "family": "dipole layers between amorphous silica and largely crystalline hafnia", "design": {"dopant": "Al", "codopant": "Ho", "share": 25}, "added_cations_1e14_per_cm2": {"Al": 5.44, "Ho": 1.81}, "method": "Learned potentials made this structure. NEP89 quenched the two films, and PET-MAD relaxed them, and then, with every mass set to 25 u, melted the middle of the stack at 5000 K, held it at 3200 K for 4.5 ps, cooled it to 1400 K in 9 ps and then to 100 K, and relaxed it. r²SCAN in our DFT code at 500 eV (PAW, Γ point, dipole correction) then relaxed it for up to 12 steps, towards 0.12 eV/Å. Atoms tagged 0 stayed where the potentials put them, and those tagged 2 moved as one body. The undoped stacks' and crystalline oxides' values were calculated beforehand in our DFT code, with the same PAW files. A threshold shift is the vacuum step of a blank, which is the same stack with a layer of HfO₂, less this stack's. The learned potential is poor for open 4f shells, so it melted Y in place of Ho, and only the DFT relaxation tells the two apart. There Ho is trivalent, with its 4f electrons held in the core, so their levels are left out of the gap.", "check_against_measurements": "This method missed its check: for six elements, differences between mean shifts were 0.32 V off, where 0.25 was allowed and predicting no change gives 0.44. That supports a large change's direction, and not its size. The other quantities are unchecked. Measured with Al alone, in other stacks: +40 mV for each 10¹⁴/cm² (Suarez-Segovia et al., IEEE Electron Device Letters), and +0.12 V for 0.56 nm of its oxide (Zheng et al., IEEE Transactions on Electron Devices, 2022). No measured shift was compared for Ho.", "limits": "There is no silicon channel, gate metal or fixed charge, and the layer was put at the interface by hand. The potentials have no explicit long-range electrostatics. PET-MAD's energies favour large dipoles more than r²SCAN's do, so it probably exaggerates differences between layers. The slab's free faces can set its gap. The melt's height is fixed by an assumed volume for each oxide, which the added thickness mostly repeats.", "note": "This is one small glass. Its step scatters from glass to glass by 0.6 to 1.2 V, depending on the layer, so only the mean of many is a prediction. A state's shares are as our DFT code divides it among the atoms, and another division would give other shares.", "caution": "Some of these results are doubtful; see the notes after them.", "zero_of_the_shifts": "The blank only adds HfO₂ to HfO₂, which should shift nothing, yet its vacuum step lies 0.26 ± 0.05 V from that of the stack with no layer, for an unknown cause. So the zero of these shifts is unsure by about that much, and those from the blank were mostly more negative than the measured ones.", "threshold_shift_of_all_cells_V": {"mean": 0.084, "standard_error": 0.072, "cells": 127, "mean_from_the_stack_with_no_layer": 0.348}, "r2SCAN": {"vacuum_step_hafnia_less_silica_eV": -1.576, "slab_gap_eV": 4.443, "highest_filled_state_shares": {"O": 0.96, "Si": 0.03, "Hf": 0.0, "Ho": 0.0, "Al": 0.0}, "lowest_empty_state_shares": {"O": 0.39, "Si": 0.0, "Hf": 0.6, "Ho": 0.0, "Al": 0.0}, "threshold_shift_V": -0.046, "largest_force_left_eV_per_angstrom": 0.386, "dopants": {"Al": {"effective_coordination_number": 4.21, "oxygen_bond_angstrom": 1.803, "share_of_its_oxygens_on_Si": 0.25, "share_of_its_oxygens_on_Hf": 0.83}, "Ho": {"effective_coordination_number": 5.68, "oxygen_bond_angstrom": 2.3, "share_of_its_oxygens_on_Si": 0.31, "share_of_its_oxygens_on_Hf": 0.77}}, "Si_O_Si_bridges": 43, "oxygens_on_one_Si": 10, "O_O_bonds": 0}, "structure_from_the_learned_potentials": {"cell_angstrom": [10.5, 10.5, 29.0], "elements": "O Si O Si O O O Si Si Si Si O O O O O O O Si O O O O O O O O Si Si O O O Si Si Si Si O O O O O Si O Si Si O O Si O O O Si Si Si O O Si O O O O O O O O O O Si Si O O Si O O O O Hf O Hf O Hf O O O O O O O Hf O O O O Hf O Hf Hf Hf Hf Hf O O O O O O O O Hf Hf O O O O O O O O Hf Hf O O Hf O Hf O O Hf O Hf O Hf O O Hf O Hf O Hf Hf O Hf O O O O Ho O O Al Ho O Al O O Al O O O Al O O Al Al", "tags": "11100011011101111000110011011101001011001111000111100000000100000100000112211211111112122112122122112222121111211122211212222222211211212212112211111111111111111111", "positions_angstrom": [[5.362, 4.496, 13.92], [3.083, 1.638, 12.519], [7.312, 2.243, 10.594], [8.991, 2.382, 6.57], [5.299, 9.043, 7.469], [9.316, 6.219, 5.484], [9.091, 0.858, 14.885], [1.031, 8.682, 10.74], [4.609, 7.704, 8.052], [2.138, 4.356, 11.806], [8.518, 1.44, 11.478], [1.843, 9.617, 9.748], [9.418, 9.768, 7.831], [4.524, 7.034, 14.219], [6.945, 5.606, 9.871], [1.354, 7.065, 10.692], [4.346, 5.183, 9.728], [3.86, 3.095, 8.357], [1.38, 1.75, 6.929], [6.755, 5.609, 5.476], [2.536, 0.758, 13.785], [4.948, 7.615, 9.643], [10.026, 8.776, 5.483], [5.055, 3.831, 6.217], [9.625, 2.198, 12.342], [8.993, 0.738, 10.033], [8.08, 2.36, 7.924], [5.486, 6.183, 10.276], [0.069, 6.153, 11.241], [9.875, 7.051, 12.385], [10.437, 7.407, 7.681], [7.849, 0.326, 12.494], [5.292, 5.45, 6.15], [2.692, 6.386, 6.501], [2.502, 0.581, 9.543], [8.342, 5.941, 9.11], [5.513, 6.315, 11.895], [9.622, 5.615, 10.046], [0.071, 2.704, 6.842], [8.96, 0.892, 5.865], [2.185, 4.106, 10.187], [7.65, 0.511, 14.09], [6.782, 7.202, 15.855], [0.197, 8.136, 13.3], [9.948, 10.167, 6.333], [8.339, 5.241, 7.669], [8.464, 3.611, 5.651], [7.716, 1.406, 9.212], [9.574, 8.802, 14.184], [9.774, 9.555, 16.791], [2.545, 3.849, 18.316], [4.161, 2.634, 6.835], [5.199, 0.071, 7.984], [8.218, 5.172, 6.05], [0.951, 0.298, 6.33], [2.693, 2.35, 6.163], [10.4, 7.28, 6.051], [2.547, 5.174, 7.594], [3.906, 0.121, 8.962], [10.042, 8.709, 10.158], [8.208, 7.57, 8.95], [5.4, 6.366, 7.517], [3.919, 6.022, 5.466], [6.625, 0.3, 8.691], [1.715, 1.569, 8.492], [2.694, 1.17, 11.028], [4.995, 1.237, 6.858], [9.597, 8.398, 8.681], [3.162, 4.442, 8.922], [3.12, 7.67, 7.395], [1.366, 6.71, 5.649], [4.683, 5.731, 13.169], [0.082, 4.806, 17.908], [1.754, 9.738, 23.529], [1.755, 6.241, 23.534], [0.049, 6.203, 19.936], [6.63, 6.328, 17.926], [1.752, 2.738, 23.53], [6.58, 9.791, 18.295], [0.457, 7.839, 18.184], [3.802, 0.777, 19.426], [2.362, 6.576, 16.891], [7.954, 2.706, 19.314], [7.915, 8.168, 17.907], [2.096, 2.972, 12.698], [4.159, 4.491, 21.52], [8.026, 10.259, 19.527], [9.409, 4.496, 21.519], [2.905, 7.989, 23.105], [4.896, 2.661, 19.641], [0.024, 9.702, 19.894], [9.412, 7.988, 21.52], [7.954, 4.608, 17.371], [2.901, 0.989, 23.102], [6.68, 0.991, 21.716], [4.004, 7.888, 19.457], [0.319, 9.739, 22.0], [5.57, 6.24, 22.004], [2.786, 7.823, 15.508], [9.374, 7.945, 19.436], [9.406, 0.995, 21.517], [1.434, 4.491, 21.715], [9.445, 9.743, 23.468], [9.443, 2.743, 23.47], [4.374, 9.311, 15.315], [9.447, 6.24, 23.476], [5.272, 9.735, 19.923], [2.043, 1.197, 18.617], [0.969, 9.9, 18.076], [9.102, 4.43, 19.42], [6.684, 4.492, 21.714], [2.755, 9.408, 19.196], [10.483, 2.806, 19.843], [8.033, 6.207, 19.436], [4.155, 0.99, 21.52], [7.006, 6.24, 23.533], [4.196, 9.741, 23.478], [7.379, 0.769, 17.111], [3.386, 0.663, 15.684], [8.151, 0.991, 23.102], [2.162, 9.534, 16.435], [4.196, 6.238, 23.473], [8.155, 7.99, 23.104], [1.439, 7.99, 21.714], [2.902, 4.488, 23.104], [7.003, 2.742, 23.531], [6.686, 7.989, 21.716], [5.566, 2.742, 22.004], [7.005, 9.739, 23.53], [4.04, 4.583, 19.339], [7.07, 9.551, 14.708], [5.567, 9.739, 22.005], [4.606, 2.252, 15.66], [5.366, 6.248, 19.855], [0.316, 2.741, 22.001], [2.766, 6.29, 19.442], [8.153, 4.491, 23.103], [1.43, 0.99, 21.713], [1.011, 2.777, 17.705], [0.318, 6.241, 22.004], [4.869, 0.619, 17.758], [8.693, 8.092, 15.794], [4.161, 7.996, 21.523], [4.193, 2.74, 23.472], [1.69, 1.724, 16.089], [6.847, 1.869, 14.384], [6.211, 2.659, 17.577], [3.241, 5.297, 12.512], [10.203, 3.336, 15.866], [9.049, 0.633, 16.63], [0.331, 2.118, 14.132], [0.654, 4.902, 12.066], [5.741, 8.29, 14.911], [9.534, 6.377, 15.789], [4.594, 2.027, 12.733], [1.296, 6.242, 18.359], [10.019, 1.215, 17.987], [5.318, 8.018, 17.934], [1.416, 7.539, 14.175], [9.074, 1.287, 19.663], [5.334, 4.729, 17.792], [0.941, 9.192, 12.266], [9.472, 4.802, 16.45], [5.38, 2.76, 14.118]]}, "structure_after_r2SCAN": {"cell_angstrom": [10.5, 10.5, 29.0], "elements": "O Si O Si O O O Si Si Si Si O O O O O O O Si O O O O O O O O Si Si O O O Si Si Si Si O O O O O Si O Si Si O O Si O O O Si Si Si O O Si O O O O O O O O O O Si Si O O Si O O O O Hf O Hf O Hf O O O O O O O Hf O O O O Hf O Hf Hf Hf Hf Hf O O O O O O O O Hf Hf O O O O O O O O Hf Hf O O Hf O Hf O O Hf O Hf O Hf O O Hf O Hf O Hf Hf O Hf O O O O Ho O O Al Ho O Al O O Al O O O Al O O Al Al", "tags": "11100011011101111000110011011101001011001111000111100000000100000100000112211211111112122112122122112222121111211122211212222222211211212212112211111111111111111111", "positions_angstrom": [[5.274, 4.524, 13.873], [2.902, 1.615, 12.435], [7.258, 2.226, 10.544], [8.991, 2.382, 6.57], [5.299, 9.043, 7.469], [9.316, 6.219, 5.484], [8.822, 0.863, 14.731], [1.047, 8.618, 10.71], [4.609, 7.704, 8.052], [2.034, 4.298, 11.761], [8.475, 1.43, 11.382], [1.857, 9.512, 9.669], [9.418, 9.768, 7.831], [4.264, 7.051, 14.12], [6.938, 5.625, 9.889], [1.325, 6.998, 10.641], [4.332, 5.183, 9.734], [3.86, 3.095, 8.357], [1.38, 1.75, 6.929], [6.755, 5.609, 5.476], [2.401, 0.731, 13.699], [4.937, 7.619, 9.642], [10.026, 8.776, 5.483], [5.055, 3.831, 6.217], [9.514, 2.222, 12.273], [9.013, 0.78, 9.954], [8.08, 2.36, 7.924], [5.47, 6.189, 10.273], [0.033, 6.129, 11.219], [9.843, 7.03, 12.361], [10.437, 7.407, 7.681], [7.835, 0.221, 12.29], [5.292, 5.45, 6.15], [2.692, 6.386, 6.501], [2.461, 0.51, 9.495], [8.342, 5.941, 9.11], [5.425, 6.34, 11.891], [9.611, 5.577, 10.022], [0.071, 2.704, 6.842], [8.96, 0.892, 5.865], [2.144, 4.082, 10.149], [7.469, 0.454, 13.838], [6.477, 7.18, 15.596], [0.157, 8.099, 13.296], [9.948, 10.167, 6.333], [8.339, 5.241, 7.669], [8.464, 3.611, 5.651], [7.702, 1.409, 9.174], [9.515, 8.844, 14.095], [9.315, 9.573, 16.653], [2.092, 3.923, 18.007], [4.161, 2.634, 6.835], [5.199, 0.071, 7.984], [8.218, 5.172, 6.05], [0.951, 0.298, 6.33], [2.693, 2.35, 6.163], [10.4, 7.28, 6.051], [2.547, 5.174, 7.594], [3.906, 0.121, 8.962], [10.044, 8.713, 10.163], [8.208, 7.57, 8.95], [5.4, 6.366, 7.517], [3.919, 6.022, 5.466], [6.625, 0.3, 8.691], [1.715, 1.569, 8.492], [2.512, 1.077, 10.986], [4.995, 1.237, 6.858], [9.597, 8.398, 8.681], [3.162, 4.442, 8.922], [3.12, 7.67, 7.395], [1.366, 6.71, 5.649], [4.546, 5.731, 13.119], [-0.345, 4.867, 17.7], [1.125, 9.761, 23.267], [1.126, 6.263, 23.271], [-0.561, 6.234, 19.694], [6.154, 6.338, 17.611], [1.123, 2.76, 23.267], [6.041, 9.784, 18.022], [-0.03, 7.848, 17.979], [3.27, 0.758, 19.215], [2.329, 6.982, 17.266], [7.416, 2.717, 19.041], [7.418, 8.2, 17.641], [1.892, 2.916, 12.634], [3.53, 4.513, 21.258], [7.486, 10.274, 19.24], [8.779, 4.518, 21.256], [2.276, 8.012, 22.843], [4.374, 2.677, 19.421], [-0.542, 9.756, 19.629], [8.783, 8.011, 21.258], [7.552, 4.62, 17.106], [2.272, 1.011, 22.84], [6.05, 1.014, 21.454], [3.359, 7.789, 19.059], [-0.31, 9.761, 21.738], [4.94, 6.262, 21.742], [2.658, 7.939, 15.558], [8.818, 8.011, 19.167], [8.776, 1.017, 21.255], [0.805, 4.513, 21.453], [8.816, 9.765, 23.206], [8.814, 2.765, 23.207], [4.17, 9.383, 15.171], [8.818, 6.263, 23.213], [4.721, 9.722, 19.628], [1.51, 1.239, 18.463], [0.506, 9.937, 17.876], [8.566, 4.465, 19.142], [6.054, 4.514, 21.452], [2.212, 9.439, 19.032], [9.927, 2.852, 19.59], [7.472, 6.231, 19.16], [3.526, 1.012, 21.257], [6.377, 6.262, 23.27], [3.567, 9.764, 23.215], [6.859, 0.752, 16.83], [3.15, 0.744, 15.602], [7.521, 1.013, 22.839], [1.856, 9.628, 16.282], [3.567, 6.26, 23.211], [7.526, 8.012, 22.842], [0.81, 8.012, 21.451], [2.272, 4.51, 22.841], [6.374, 2.765, 23.268], [6.057, 8.011, 21.453], [4.936, 2.764, 21.741], [6.376, 9.761, 23.268], [3.538, 4.597, 19.112], [6.875, 9.476, 14.422], [4.938, 9.762, 21.742], [4.417, 2.305, 15.463], [4.778, 6.301, 19.574], [-0.313, 2.763, 21.738], [2.148, 6.178, 19.536], [7.524, 4.513, 22.841], [0.801, 1.012, 21.451], [0.559, 2.826, 17.485], [-0.311, 6.264, 21.742], [4.335, 0.677, 17.516], [8.385, 8.107, 15.552], [3.532, 8.018, 21.26], [3.564, 2.762, 23.21], [1.444, 1.816, 15.939], [6.59, 1.76, 14.038], [5.732, 2.676, 17.421], [3.142, 5.221, 12.466], [9.883, 3.374, 15.67], [8.55, 0.633, 16.443], [0.136, 2.117, 14.054], [0.571, 4.872, 12.046], [5.482, 8.315, 14.678], [9.199, 6.384, 15.534], [4.381, 2.136, 12.534], [0.787, 6.282, 18.35], [9.521, 1.271, 17.745], [4.814, 8.013, 17.592], [1.279, 7.464, 14.289], [8.539, 1.304, 19.398], [4.894, 4.726, 17.577], [1.012, 9.07, 12.261], [9.086, 4.829, 16.209], [5.204, 2.777, 13.926]]}, "notes_on_the_results": {"known_limit": "Where our DFT code holds a lanthanide's 4f shell in the core, it uses pslibrary's PAW files with an added f projector. That projector was set by agreement with VASP, so a repeat in VASP isn't wholly independent. "}, "run_times": ["melt and quench of 2 cells with the learned potential PET-MAD, 64 runs (164 atoms): 3,241 to 6,886 s each on 4 vCPUs (AMD EPYC, Intel Xeon).", "r²SCAN relaxation in our DFT code, 128 runs (164 atoms): 120 to 968 s each on 16 vCPUs (AMD EPYC, Intel Xeon).", "HSE06 single point in our DFT code, 4 runs (164 atoms): 566 to 756 s each on 16 vCPUs (AMD EPYC, Intel Xeon)."]}